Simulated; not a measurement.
{"formula": "NiSn2F6", "space_group": "P-3", "property": "refractive index and optical absorption", "method": {"name": "r²SCAN+U+rVV10 by independent particles, moved to HSE06's gap, without excitons, local fields, phonons or spin–orbit coupling", "program": "dft", "known_error": "We have no test on magnets, and in our tests on 54 other crystals with direct gaps over 1.2 eV, it missed the refractive index measured below the gap by 3% on average."}, "notes": ["In a magnet one shift for all transitions is crude, and those within an ion's own shell, which colour many such crystals, are missing. Local fields would lower the index and the absorption most for light polarised perpendicular to its layers. In our tests on four layered semiconductors, that index less the one within the layers was 0.2 to 0.6 too high, so a large birefringence may be half the real one, and a small one many times too small or of the wrong sign.", "The onsets share the error of HSE06's gap. In our tests on 44 magnetic insulators of 3d metals, HSE06 missed the measured gap, mostly an edge of absorption, by 0.7 eV on average, and was usually too wide.", "The remaining notes are on the crystal's structure and ground state.", "In our tests on five chlorides and bromides, the gap in r²SCAN with a U was up to 1.5 eV too narrow. We have tested no fluoride, whose gap may be several eV too narrow.", "r²SCAN+U+rVV10 can choose the wrong magnetic order, or give one to a crystal that really has none."], "caution": "Some of these results are doubtful; see the notes after them.", "structure": {"cell": {"a": 5.816, "c": 4.27}, "sites": [["Ni", "1a", 0, 0, 0], ["Sn", "2d", "1/3", "2/3", 0.1655], ["F", "6g", 0.1157, 0.3534, 0.7892]], "relaxed_in": "r²SCAN+U+rVV10 (U = 2.4 eV on Ni)", "starting_structure": "a calculated one from the Alexandria database"}, "values": {"refractive_index_at_long_wavelengths": 1.82, "electronic_permittivity": 3.33, "refractive_index_at_589_nm": 1.86, "refractive_index_at_589_nm_by_polarisation": {"across c": 1.89, "along c": 1.81}, "birefringence_at_long_wavelengths": 0.075, "birefringence_at_589_nm": 0.084, "abbe_number": 29, "onset_of_direct_absorption_at_1_per_μm_eV": 4.82, "onset_above_band_gap_eV": 0.11, "onset_of_direct_absorption_at_10_per_μm_eV": 4.92, "direct_absorption_at_589_nm_per_μm": 0, "efficiency_of_an_ideal_solar_cell_0.5_μm_thick_by_direct_absorption_percent": 0.0}, "ground_state": {"method": "r²SCAN+U+rVV10", "program": "dft", "energy_above_hull_meV_per_atom": 95, "magnetic_order": "antiferromagnetic", "kind_of_order_is_decided_in_this_method": false}, "notes_on_the_results": {"notes": ["Every transition is moved up by 1.00 eV, which makes the least direct gap 4.71 eV, as in HSE06. That is also its band gap.", "The transition across r²SCAN+U+rVV10's least direct gap is forbidden or nearly so: its Kane energy 2|p|²/m is under 0.01 eV. The first transition at that point whose mean Kane energy is 1 eV or more lies 1.18 eV higher.", "The polarisations' onsets lie close together: their spread, from where one reaches 1 per μm to where all do, is 0.06 eV.", "Up to 12 eV, the mean ε₂, smoothed by 0.1 eV, has peaks of 0.86 at 5.0 eV, 5.9 at 6.5 eV, 6.3 at 8.5 eV and 1.8 at 11.6 eV.", "The order of its spins splits polarisations that the given structure makes alike, so the spread of the onsets is unsure, and the birefringence may owe something to that order.", "The remaining notes are on the crystal's structure and ground state.", "Another structure of this formula, one from Alexandria in space group C2/c, lies 8 meV per atom below the crystal.", "The magnetic order is undecided, since the lowest states are too close to rank with confidence.", "The gap depends on the order: in r²SCAN+U+rVV10 and on the same k-points, another state, with a net moment of 2.0 μB per formula unit, has a gap that is 0.14 eV narrower."]}, "run_times": {"this_property": ["HSE06 single point with band energies (18 atoms, 36 k-points, bands at 7 k-points, spin-polarised): 62 s on 16 vCPUs (AMD EPYC).", "r²SCAN+U+rVV10 single point with independent-particle optics (18 atoms, 192 k-points, 152 bands, k·p interpolation between the k-points, spin-polarised): 1.9 min on 16 vCPUs (AMD EPYC).", "r²SCAN+U+rVV10 single point with independent-particle optics (18 atoms, 192 k-points, 1 k-point for the optics, 42 empty bands, spin-polarised): 79 s on 16 vCPUs (AMD EPYC).", "Together these used 69 vCPU-minutes."]}}